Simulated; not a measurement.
{"formula": "CaCo2RhSi2", "space_group": "Imma", "property": "plasma frequency and Fermi velocity", "method": {"name": "r²SCAN", "program": "The DFT code and BoltzTraP2 26.3.1", "known_error": "In our tests on 28 metals, its plasma frequencies missed the measured ones by 13% in the median and were mostly too high, most of all in the magnets Fe and FeSn, at 1.7 and 2.6 times the measured."}, "notes": ["BoltzTraP2 interpolated the bands from 3828 irreducible k-points. The sums over the Fermi surface are at 300 K, without spin–orbit coupling. The plasma frequency is Drude's, unscreened. All electrons are taken to have one mean free path λ, which isn't calculated. Correlations that make electrons heavier are left out.", "The remaining notes are on the crystal's structure and ground state.", "r²SCAN puts the magnetic metals Cr, Fe and Co too low in energy beside many of their compounds, so one that has been made can seem unstable, most of all where that element is among its competing phases."], "structure": {"cell": {"a": 6.754, "b": 9.547, "c": 5.288}, "sites": [["Ca", "4e", 0, 0.25, 0.7214], ["Co", "8f", 0.2839, 0, 0], ["Rh", "4c", 0.25, 0.25, 0.25], ["Si", "8h", 0, 0.0674, 0.1986]], "relaxed_in": "r²SCAN", "starting_structure": "a calculated one, made by putting other elements into a structure from the Materials Project or the Crystallography Open Database and relaxing it with the learned potential PET-OMat"}, "values": {"plasma_frequency_eV": 3.47, "rms_fermi_velocity_1e5_m_per_s": 3.68, "resistivity_times_mean_free_path_1e-16_ohm_m2": 16.7, "lowest_plasma_frequency_eV": 2.08, "highest_plasma_frequency_eV": 5.16, "resistivity_times_mean_free_path_along_best_axis_1e-16_ohm_m2": 8.62, "resistivity_times_mean_free_path_along_worst_axis_1e-16_ohm_m2": 31.7}, "ground_state": {"method": "r²SCAN", "program": "dft", "energy_above_hull_meV_per_atom": 50, "magnetic_order": "none"}, "notes_on_the_results": {"notes": ["The plasma frequency is 5.16 eV along a, 2.28 along b and 2.08 along c, with a root mean square of 3.47. On their own k-mesh, these sums have 0.49 states per eV and atom at the Fermi level.", "The resistivity times λ is 8.62 × 10⁻¹⁶ Ω m² along a, 30.8 along b and 31.7 along c, with a harmonic mean of 16.7."]}, "run_times": {"this_property": ["r²SCAN single point with band energies, 13 runs (12 atoms, 256 k-points): from 11 s (bands at 102 k-points) to 32 s (bands at 320 k-points) on 16 vCPUs (AMD EPYC), summing to 4.7 min.", "BoltzTraP2, band interpolation and Boltzmann transport, 4 runs (12 atoms, 7 bands): from 4 s (102 irreducible k-points) to 10 s (1,352 irreducible k-points) on 4 vCPUs (AMD EPYC), summing to 24 s.", "BoltzTraP2, band interpolation and Boltzmann transport (12 atoms, 7 bands, 3,828 irreducible k-points): 48 s on 32 vCPUs (AMD EPYC).", "Together these used 1.7 vCPU-hours."]}}